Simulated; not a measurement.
{"material": "TiRh3", "space_group": "Pm-3m (221)", "method": "Plane-wave PAW DFT in our DFT code, on a perfect, fully ordered crystal, which may really be disordered, or stable only at another pressure or temperature. The main method, r²SCAN, relaxed it at 0 K within its space group, and searched its primitive cell for a lower electronic or magnetic state. Its Fermi surface is in r²SCAN, PBEsol, LAK (the meta-GGA of Lebeda, Aschebrock and Kümmel), HSE06 and r²SCAN with spin–orbit coupling, all from that structure and any moments, with no further search. Spin–orbit coupling is left out unless it's named. The interpolated bands were cut into sheets at a row of energies, for a thermal mean at 295 K, and Chambers's formula was summed over the electrons' semiclassical orbits on them, without magnetic breakdown. Except in any section on phonons, the scattering isn't calculated. Every state is assumed to have either the same mean free path λ or the same relaxation time, whose size then cancels from the weak-field Hall coefficient.", "definitions": "The Hall tensor R is that of E = (R B) × J, and is negative for electrons. Its mean is a third of its trace. The Hall density is 1/|eR|, from that mean, and counts the carriers only for a single round pocket. ρλ is the resistivity times an equal path, and its mean is that of the mean conductivity. The Hall mobility is the size of the mean R over the mean resistivity, so in an anisotropic metal it mixes directions. It's left out where the anisotropy is extreme, or puts it above the mobility for every choice of axes. The ballistic conductance is per area of the named plane. x lies along a, y in the plane of a and b, and z at right angles to both.", "tests": "Our tests, as shares of a Hall tensor's largest component (or of 0.5e-10 m³/C, if that is more), for assumed scattering: in the main method, finer meshes and sheets moved about 4,000 metals' tensors at 0 K by a median 0.3%, about one in 100 by over 10%, and the worst by 56%. Our own sum over the triangles stands in for the orbits where the usual sheets failed, where ρλ differs over tenfold between directions, or where the tensors at 0 and 295 K lie very far apart. In PBEsol, VASP with BoltzTraP2 repeated 131 cells of up to 8 atoms within a median 2.5% for equal paths and 5% for equal times, though a tenth were over about 20% off, and the worst 73%. The finer settings moved the mean transverse magnetoresistance at 100 T nm by a median 0.3% of itself and up to 20%, where it's over 0.001%. HSE06's k-mesh is twice as coarse as the others', and neither it nor the phonons' meshes were tested.", "lab_check": "Our Hall coefficients missed their lab check, which was fixed beforehand for equal paths. In 15 nonmagnetic compounds at room temperature, two of them silicides and none an aluminide, the main method's differed from the measured ones by a median 59%, with one sign wrong, and 5 of 14 elements' signs were wrong too. For equal times the compounds' differed by 57%, with no sign wrong. With the phonons' own scattering they differed by 39%, with no sign wrong, in the 14 that gave a value. Most of the measurements are of films or were read off figures, and three doubtful ones were left out. Other studies of three of our worst misses, which we looked for only afterwards, differ from those used by up to tenfold and lie nearer to ours, so these figures may overstate our errors up to twofold.", "series": ["The Rh–Ti system: Hall coefficients", "Crystals in Pm-3m with 3 Rh and 1 X in the primitive cell: Hall coefficients", "Crystals in Pm-3m with 1 Ti and 3 X in the primitive cell: Hall coefficients"], "with_the_phonons'_scattering": {"method": "The linearised Boltzmann equation was solved at 295 K, at each functional's own 0 K lattice and without spin–orbit coupling, with harmonic phonons and their couplings from density-functional perturbation theory. It leaves out thermal expansion, anharmonicity, defects and all other scattering. The mean free path is ρλ over the resistivity, averaged over three axes.", "by_method": {"r²SCAN": {"Hall_coefficient_1e-10_m3_C": 2.57, "resistivity_uohm_cm": 11.9, "mean_free_path_nm": 5.95, "Hall_mobility_cm2_V_s": 22.0, "cell_lengths_A": [3.821, 3.821, 3.821]}, "PBEsol": {"Hall_coefficient_1e-10_m3_C": 2.53, "resistivity_uohm_cm": 11.2, "mean_free_path_nm": 6.12, "Hall_mobility_cm2_V_s": 23.0, "cell_lengths_A": [3.8, 3.8, 3.8]}, "RPBE": {"Hall_coefficient_1e-10_m3_C": 2.65, "resistivity_uohm_cm": 13.8, "mean_free_path_nm": 5.17, "Hall_mobility_cm2_V_s": 19.0, "cell_lengths_A": [3.874, 3.874, 3.874]}}, "the_resistivity's_lab_check": "This method missed its lab check. At room temperature the main method differed from the measured phonon-limited resistivities of 10 compounds by a factor of 1.6 on average (7 too low). Studies of one compound can differ by 70%. It differed from 16 less certain values, most of which include defects' resistance, by a factor of 1.9 on average (15 too low)."}, "Hall_coefficient_at_295_K_for_assumed_scattering_1e-10_m3_C": {"r²SCAN": {"equal_mean_free_paths": 1.38, "equal_relaxation_times": 2.04}, "PBEsol": {"equal_mean_free_paths": 1.25, "equal_relaxation_times": 2.0}, "LAK": {"equal_mean_free_paths": 1.37, "equal_relaxation_times": 2.06}, "HSE06": {"equal_mean_free_paths": 1.68, "equal_relaxation_times": 2.36}, "r²SCAN with spin–orbit coupling": {"equal_mean_free_paths": 1.4, "equal_relaxation_times": 2.07}}, "its_mean_for_equal_paths": {"sign": "All 5 methods with a value have it positive, though they share that assumption.", "range_across_methods_1e-10_m3_C": 0.43, "as_percent_of_their_mean_size": 30.0}, "from_that_mean": {"r²SCAN": {"sign": "as of holes", "Hall_density_1e22_per_cm3": 4.53, "Hall_density_per_atom": 0.632, "Hall_mobility_for_each_nm_of_path_cm2_V_s": 1.94}, "PBEsol": {"sign": "as of holes", "Hall_density_1e22_per_cm3": 4.99, "Hall_density_per_atom": 0.696, "Hall_mobility_for_each_nm_of_path_cm2_V_s": 1.8}, "LAK": {"sign": "as of holes", "Hall_density_1e22_per_cm3": 4.55, "Hall_density_per_atom": 0.635, "Hall_mobility_for_each_nm_of_path_cm2_V_s": 1.89}, "HSE06": {"sign": "as of holes", "Hall_density_1e22_per_cm3": 3.72, "Hall_density_per_atom": 0.519, "Hall_mobility_for_each_nm_of_path_cm2_V_s": 2.14}, "r²SCAN with spin–orbit coupling": {"sign": "as of holes", "Hall_density_1e22_per_cm3": 4.46, "Hall_density_per_atom": 0.622, "Hall_mobility_for_each_nm_of_path_cm2_V_s": 1.96}}, "by_band_in_r²SCAN_for_equal_paths": {"about": "The bands near the Fermi level, upwards in energy, but for those with next to no part. Two that a screw axis sticks together on a face of the zone count as one.", "bands": [{"percent_of_the_conductivity": 7.7, "part_of_the_mean_Hall_coefficient_1e-10_m3_C": 0.314}, {"percent_of_the_conductivity": 8.6, "part_of_the_mean_Hall_coefficient_1e-10_m3_C": 0.33}, {"percent_of_the_conductivity": 19.0, "part_of_the_mean_Hall_coefficient_1e-10_m3_C": 0.494}, {"percent_of_the_conductivity": 45.3, "part_of_the_mean_Hall_coefficient_1e-10_m3_C": 0.876}, {"percent_of_the_conductivity": 19.4, "part_of_the_mean_Hall_coefficient_1e-10_m3_C": -0.637}]}, "magnetoresistance": {"about": "The rise of the resistivity in a field, in % and to no finer than 0.001, for equal paths. It depends only on the field times the path. A mean is over fields and currents along x, y and z. These values have no lab check.", "transverse_mean": {"r²SCAN": {"100 T nm": 0.41, "1000 T nm": 18.0}, "PBEsol": {"100 T nm": 0.53, "1000 T nm": 21.0}, "LAK": {"100 T nm": 0.31, "1000 T nm": 16.0}, "HSE06": {"100 T nm": 0.28, "1000 T nm": 15.0}, "r²SCAN with spin–orbit coupling": {"100 T nm": 0.37, "1000 T nm": 18.0}}, "longitudinal_mean": {"r²SCAN": {"100 T nm": 0.14, "1000 T nm": 3.8}, "PBEsol": {"100 T nm": 0.21, "1000 T nm": 4.7}, "LAK": {"100 T nm": 0.099, "1000 T nm": 3.3}, "HSE06": {"100 T nm": 0.097, "1000 T nm": 2.8}, "r²SCAN with spin–orbit coupling": {"100 T nm": 0.11, "1000 T nm": 3.7}}}, "Fermi_surface": {"r²SCAN": {"rho_lambda_1e-16_ohm_m2": 7.11, "mean_speed_1e5_m_s": 5.56, "ballistic_conductance_1e15_S_m2": {"(001)": 1.06, "(110)": 1.04, "(111)": 1.06}}, "PBEsol": {"rho_lambda_1e-16_ohm_m2": 6.95, "mean_speed_1e5_m_s": 5.22, "ballistic_conductance_1e15_S_m2": {"(001)": 1.09, "(110)": 1.07, "(111)": 1.08}}, "LAK": {"rho_lambda_1e-16_ohm_m2": 7.26, "mean_speed_1e5_m_s": 5.71, "ballistic_conductance_1e15_S_m2": {"(001)": 1.03, "(110)": 1.02, "(111)": 1.05}}, "HSE06": {"rho_lambda_1e-16_ohm_m2": 7.84, "mean_speed_1e5_m_s": 6.82, "ballistic_conductance_1e15_S_m2": {"(001)": 0.935, "(110)": 0.943, "(111)": 0.98}}, "r²SCAN with spin–orbit coupling": {"rho_lambda_1e-16_ohm_m2": 7.16, "mean_speed_1e5_m_s": 5.45, "ballistic_conductance_1e15_S_m2": {"(001)": 1.05, "(110)": 1.03, "(111)": 1.06}}}, "at_0_K": {"Hall_coefficient_1e-10_m3_C": {"r²SCAN": {"equal_mean_free_paths": 1.54, "equal_relaxation_times": 2.05}}, "largest_change_of_a_component_with_finer_meshes_and_sheets_in_r²SCAN": {"equal_mean_free_paths": {"1e-10_m3_C": 0.009, "percent_of_the_largest_component": 0.6}, "equal_relaxation_times": {"1e-10_m3_C": 0.0, "percent_of_the_largest_component": 0.0}}}, "copper_calculated_likewise": {"Hall_coefficient_at_295_K_1e-10_m3_C": {"with_the_phonons'_scattering": {"r²SCAN": -0.399, "PBEsol": -0.389, "RPBE": -0.477}, "equal_mean_free_paths": {"r²SCAN": -0.357, "PBEsol": -0.358, "LAK": -0.35, "HSE06": -0.375}, "equal_relaxation_times": {"r²SCAN": -0.452, "PBEsol": -0.453, "LAK": -0.444, "HSE06": -0.472}}, "transverse_magnetoresistance_at_100_T_nm_percent": {"r²SCAN": 0.027, "PBEsol": 0.027, "LAK": 0.027, "HSE06": 0.028}}, "structure_in_r²SCAN": {"conventional_cell": {"lengths_A": [3.8211, 3.8211, 3.8211], "angles_deg": [90.0, 90.0, 90.0]}, "primitive_vectors_A": [[3.8211, 0.0, 0.0], [0.0, 3.8211, 0.0], [0.0, 0.0, 3.8211]], "fractional_sites": [["Ti", 0.0, 0.0, 0.0], ["Rh", 0.0, 0.5, 0.5], ["Rh", 0.5, 0.0, 0.5], ["Rh", 0.5, 0.5, 0.0]]}, "run_times": ["r²SCAN relaxation of the crystal, with a search for lower electronic states, in our DFT code (4 atoms): 21 s on 32 vCPUs (Intel Xeon).", "r²SCAN Fermi sheets at 295 K, with their orbits in a magnetic field, in our DFT code (4 atoms): 243 s on 16 vCPUs (Intel Xeon).", "r²SCAN Fermi sheets at 0 K, with their orbits in a magnetic field, in our DFT code, 2 runs (4 atoms): 19 to 20 s each on 16 vCPUs (AMD EPYC, Intel Xeon).", "PBEsol Fermi sheets at 295 K, with their orbits in a magnetic field, in our DFT code (4 atoms): 146 s on 16 vCPUs (AMD EPYC).", "LAK Fermi sheets at 295 K, with their orbits in a magnetic field, in our DFT code (4 atoms): 51 s on 16 vCPUs (AMD EPYC).", "HSE06 Fermi sheets at 295 K, with their orbits in a magnetic field, in our DFT code (4 atoms): 38 s on 16 vCPUs (AMD EPYC).", "r²SCAN with spin–orbit coupling Fermi sheets at 295 K, with their orbits in a magnetic field, in our DFT code (4 atoms): 75 s on 16 vCPUs (AMD EPYC).", "r²SCAN phonons and their Hall coefficient, in our DFT code (4 atoms): 1,927 s on 32 vCPUs (Intel Xeon).", "PBEsol relaxation of the crystal, with a search for lower electronic states, in our DFT code (4 atoms): 13 s on 32 vCPUs (AMD EPYC).", "PBEsol phonons and their Hall coefficient, in our DFT code (4 atoms): 756 s on 32 vCPUs (Intel Xeon).", "RPBE relaxation of the crystal, with a search for lower electronic states, in our DFT code (4 atoms): 17 s on 32 vCPUs (Intel Xeon).", "RPBE phonons and their Hall coefficient, in our DFT code (4 atoms): 714 s on 32 vCPUs (Intel Xeon)."]}